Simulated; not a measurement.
{"formula": "Ca4GaSi3", "space_group": "Pmm2", "property": "optical response and colour of a metal", "method": {"name": "r²SCAN", "program": "dft", "known_error": "In our tests on 21 metals, its reflectance near 633 nm missed the measured one by 4 percentage points in the median, but by 19 to 28 in copper, TiN and AuAl₂, and in an earlier test by 38 in VN."}, "notes": ["The spectrum is that of independent particles, without local fields or spin–orbit coupling. The free electrons' damping isn't calculated, but taken as 0.1 eV. The transitions between bands are smeared by 0.1 eV, and their lifetimes, which would smooth peaks and dips, are left out.", "A reflectance is a flat surface's at normal incidence, and the colour is that of its mirror reflection in daylight. They and ε are means over polarisations. The film is free-standing and has that mean ε, and the sunlight is AM1.5G. The sphere is far smaller than the wavelength, and a value for a range is a mean over photon energy.", "The lowest plasmon is taken as the first energy at which ε₁ rises through zero with an ε₂ under 2, or under 5 if that zero is sharp. The strongest peak of energy loss can lie far higher. Over 8 eV ε₁ often grazes zero, so the plasmon can be many eV wide, and another zero could have counted. Its energy hasn't been tested against measurement."], "values": {"unscreened_plasma_energy_of_free_electrons_eV": 2.44, "least_unscreened_plasma_energy_over_polarisations_eV": 0.62, "polarisation_of_plasmon_and_onset": "along b", "lowest_plasmon_eV": 13.26, "interband_onset_eV": null, "reflectance_percent": {"450 nm": 45, "550 nm": 40, "633 nm": 39, "650 nm": 39}, "permittivity_at_633_nm": {"ε1": 7.7, "ε2": 13}, "interband_ε2": {"0.5 eV": 4.8, "0.75 eV": 5.1, "1 eV": 8.6, "1.25 eV": 11, "1.5 eV": 9.3, "2 eV": 12, "3 eV": 12, "5 eV": 7.1}, "colour_CIELAB": {"L*": 70, "a*": -1, "b*": -5, "C*": 5}, "sunlight_absorbed_by_an_opaque_piece_percent": 59, "daylight_through_a_10_nm_film_percent": 34, "width_of_hyperbolic_range_eV": 0.4, "absorption_of_a_small_sphere_in_water_um2_per_um3": {"400 to 700 nm": 13, "700 to 1350 nm": 5.6}, "mean_interband_ε2_from_800_to_2500_nm": 8.0}, "structure": {"cell": {"a": 4.007, "b": 4.504, "c": 10.803}, "sites": [["Ca", "1a", 0, 0, 0], ["Ca", "1b", 0, 0.5, 0.4955], ["Ca", "1c", 0.5, 0, 0.2742], ["Ca", "1d", 0.5, 0.5, 0.7749], ["Ga", "1a", 0, 0, 0.7043], ["Si", "1b", 0, 0.5, 0.2027], ["Si", "1c", 0.5, 0, 0.5648], ["Si", "1d", 0.5, 0.5, 0.0705]], "relaxed_in": "r²SCAN", "starting_structure": "a calculated one from the Materials Project"}, "ground_state": {"method": "r²SCAN", "program": "dft", "energy_above_hull_meV_per_atom": 0, "magnetic_order": "none"}, "notes_on_the_results": {"notes": ["The free electrons' plasma energy is 2.44 eV (2.6 along a, 3.3 along b and 0.6 along c). The plasmon is given for light polarised along b, where the crystal conducts best. That polarisation's ε₁ first rises through zero at 0.93 eV, but with an ε₂ of 6.5 that is too damped to count as a plasmon. The lowest zero that is sharp, or has little loss, is the plasmon at 13.26 eV.", "Up to 8 eV, the mean ε₂ of the transitions between bands has local peaks of 13 at 1.9 eV and 16 at 2.6 eV. For light polarised along b, the ε₂ of the transitions between bands is already over 1 at 0.3 eV, the lowest energy that is looked at, so no onset is given. A clear window, in which it stays under 1 just above the plasmon, is looked for only where the plasmon lies under 5 eV.", "At 633 nm, by axis, ε is 4.4 + 24i along a, 5.8 + 5.8i along b and 13 + 7.8i along c. Depending on the polarisation, it reflects 54% along a, 27% along b and 37% along c, a contrast of 27 points.", "Between 0.5 and 5 eV, a small sphere of it in water absorbs with its most prominent peak at 1.32 eV, where its cross-section for each volume is 6.6 μm² per μm³ and ε is 2.3 + 6.4i for the polarisation that absorbs most. By 5 eV that cross-section has risen further, to 70. The sphere's plasmon needs ε₁ near −3.5 and a small ε₂.", "From 0.3 eV, the lowest energy that is looked at, to 0.70 eV the crystal is hyperbolic: ε₁ is negative for one polarisation and positive for another, and in both larger in size than ε₂. The loss matters least at 0.41 eV, where ε is −16 + 12i along a, −49 + 17i along b and 21 + 5.4i along c. Its upper end is set by the negative ε₁, and just beyond it ε is −7.4 + 7.4i along b."]}, "run_times": {"this_property": ["r²SCAN single point with independent-particle optics (8 atoms, 294 k-points, 75 empty bands): 33 min on 4 vCPUs (AMD EPYC)."]}}